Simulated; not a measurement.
{"formula": "Na2ZrBr6", "space_group": "R-3", "property": "Bader charges", "method": {"name": "r²SCAN+rVV10, with Bader's analysis of the density", "program": "our DFT code", "known_error": "In our tests on over 100 crystals, our DFT code's and VASP's mean charges of an element differed by 0.01 e in the median, and by about 0.3 e at most, in perchlorates, where our DFT code's match a calculation with all the electrons."}, "notes": ["A Bader charge is not an oxidation state: in a salt it's usually smaller, and in an alloy it also counts how the atoms share the space.", "Our own script averages the atoms' charges, and gives any maximum of the density on a bond between two like atoms of a non-metal or metalloid to those atoms.", "The remaining notes are on the crystal's structure and ground state.", "The gap of a halide in r²SCAN+rVV10 is typically 25 to 35% too narrow, by our tests."], "structure": {"cell": {"a": 7.1, "c": 18.47}, "sites": [["Na", "6c", 0, 0, 0.3263], ["Zr", "3a", 0, 0, 0], ["Br", "18f", 0.014, 0.309, 0.0834]], "relaxed_in": "r²SCAN+rVV10", "starting_structure": "a calculated one, made by putting other elements into a structure from the Materials Project or the Crystallography Open Database and relaxing it with the learned potential PET-OMat"}, "values": {"mean_charges_e": {"Na": 0.87, "Zr": 2.29, "Br": -0.67}, "mean_basin_volumes_Å3": {"Na": 9.4, "Zr": 12.7, "Br": 39.3}}, "ground_state": {"method": "r²SCAN+rVV10", "program": "our DFT code", "energy_above_hull_meV_per_atom": 0, "magnetic_order": "none"}, "run_times": {"this_property": ["Our DFT code, r²SCAN+rVV10 single point with Bader charges (9 atoms, 162 k-points): 25 s on 4 vCPUs (Intel Xeon)."]}}